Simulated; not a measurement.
{"formula": "K2Te", "space_group": "Fm-3m", "property": "relaxed structure and ground state", "method": {"name": "PBE", "program": "VASP 6.6.1", "in_general": "The crystal is relaxed with density functional theory in VASP, a plane-wave PAW code, using PBE, a GGA functional, with spin. DFT starts from a learned potential's guess (PET-MAD or PET-OMat) where that lies near the starting structure, and from the starting structure too where the guess goes far. A few collinear magnetic orders are tried wherever a moment survives, and the relaxation keeps the starting symmetry unless such an order lowers it. All this is at 0 K, for perfectly ordered crystals, without zero-point energy, spin–orbit coupling, a Hubbard U or long-range dispersion forces. VASP gives the energies, forces and stresses, and our own optimiser moves the atoms and the cell, with the stress corrected for the finite cutoff.", "caveats": ["Spin–orbit coupling, which is left out, may narrow this gap. In our tests on 257 tellurides, pooled over methods from PBE and r²SCAN to hybrids and G₀W₀, it took 0.2 eV off the gap in the median, and up to 0.6."]}, "structure": {"cell": {"a": 8.23}, "sites": [["K", "8c", 0.25, 0.25, 0.25], ["Te", "4a", 0, 0, 0]], "relaxed_in": "PBE", "starting_structure": "a measured one from the Crystallography Open Database", "before_relaxation": {"space_group": "Fm-3m", "cell": {"a": 8.152}, "sites": [["K", "8c", 0.25, 0.25, 0.25], ["Te", "4a", 0, 0, 0]]}}, "values": {"volume_Å3_per_atom": 46.45, "density_g_per_cm3": 2.45, "formation_energy_eV_per_atom": -1.037, "band_gap_eV": 2.14, "least_direct_gap_eV": 2.19, "magnetic_order": "none"}, "measured": ["Measured at an unlisted temperature: a = 8.152 Å (Zintl et al., Zeitschrift für Elektrochemie und angewandte physikalische Chemie 40, 588, 1934; COD 1011377). Cells that old were often given in kX units, and so may be 0.2% too short. The relaxed volume is 2.9% larger."], "notes_on_the_results": {"notes": ["Relaxed K₂Te: space group Fm-3m, 3 atoms in the primitive cell, 46.45 Å³ per atom, 2.45 g/cm³", "Neighbours: K has 4 Te at 3.56 Å [KTe₄ tetrahedron]. Te has 8 K at 3.56 Å [TeK₈ cube].", "Formation energy: −1.037 eV per atom, from bcc K (space group Im-3m) and trigonal Te (space group P3_121).", "Magnetism: no moments survive from a start with parallel spins.", "Band gap (PBE): 2.14 eV, indirect, from L to Γ. The least direct gap is 2.19 eV, at Γ. Spin–orbit coupling, which is left out, may narrow this gap. In our tests on 257 tellurides, pooled over methods from PBE and r²SCAN to hybrids and G₀W₀, it took 0.2 eV off the gap in the median, and up to 0.6."]}, "run_times": {"this_calculation": ["VASP, PBE single point (3 atoms, 4×4×4 k-mesh, spin-polarised, light settings): 26 s on 16 vCPUs (AMD EPYC).", "The learned potential PET-OMat, finite-difference Hessian to precondition DFT's relaxation, 2 runs (3 atoms): 9 to 12 s each on 4 vCPUs (AMD EPYC).", "VASP, PBE relaxation, 2 runs (3 atoms, 3 steps): 27 s (4×4×4 k-mesh) and 47 s (5×5×5 k-mesh) on 16 vCPUs (AMD EPYC).", "VASP, PBE single point with band energies (3 atoms, 4×4×4 k-mesh, bands at 49 k-points): 42 s on 16 vCPUs (AMD EPYC).", "Together these used 39 vCPU-minutes."]}}